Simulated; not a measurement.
{"formula": "BaZn(CO3)2", "space_group": "R-3", "property": "spin–orbit splittings at the band edges", "method": {"name": "r²SCAN with spin–orbit coupling", "program": "dft", "known_error": "In our tests on 11 semiconductors with no atom heavier than tellurium, r²SCAN's split-off energies were typically 5% under the measured ones (in Carrier and Wei, arXiv:cond-mat/0403409), while its gaps are usually too narrow, and its spin splittings have had only one test against measurement (Sakano et al., arXiv:1205.3005)."}, "notes": ["The bands, and so the gap, were made self-consistent with spin–orbit coupling, with no atom moved.", "The crystal has an inversion, which with time reversal keeps every level twofold, so no band's spins are split.", "Coordinates of k are in the reciprocal axes of the conventional cell.", "The remaining notes are on the crystal's structure and ground state.", "The gap in r²SCAN is typically 20 to 30% too narrow, by our tests."], "structure": {"cell": {"a": 5.015, "c": 17.078}, "sites": [["Ba", "3a", 0, 0, 0], ["Zn", "3b", 0, 0, 0.5], ["C", "6c", 0, 0, 0.2378], ["O", "18f", 0.0442, 0.4673, 0.9069]], "relaxed_in": "r²SCAN", "starting_structure": "a calculated one, made by putting other elements into a structure from the Materials Project or the Crystallography Open Database and relaxing it with the learned potential PET-OMat"}, "values": {"r²SCAN_gap_without_the_coupling_eV": 4.54, "r²SCAN_gap_with_the_coupling_eV": 4.54, "valence_top_at": "zone-boundary point k = (0.5, 0, 0.5)", "conduction_bottom_at": "zone-boundary point k = (0, 0, 1.5)", "valence_spin_splitting_meV": 0, "valence_spin_splitting_coefficient_α_eV_Å": 0, "conduction_spin_splitting_meV": 0, "conduction_spin_splitting_coefficient_α_eV_Å": 0}, "ground_state": {"method": "r²SCAN", "program": "dft", "energy_above_hull_meV_per_atom": 25, "magnetic_order": "none"}, "notes_on_the_results": {"notes": ["Without the coupling, neither edge is a threefold level that lies clear of the other bands, so no split-off energy is given."]}, "run_times": {"this_property": ["r²SCAN+SOC single point with band energies (10 atoms, 81 k-points, with a search for the band edges over many further k-points): 9 s on 16 vCPUs (AMD EPYC)."]}}